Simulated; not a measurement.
{"formula": "FeRhF6", "space_group": "P-31c", "property": "effective masses", "method": {"name": "r²SCAN+U without spin–orbit coupling or phonons, as the bare bands' conductivity masses, averaged over each edge's carriers at 300 K", "program": "The DFT code and BoltzTraP2 26.3.1"}, "notes": ["A carrier's mass is the harmonic mean over directions.", "The distance to the next band is the least at one k-point, among the states within 0.1 eV of the edge.", "A density-of-states mass is that of one band with both spins which would hold as many carriers.", "The moments are held in their order, which a real crystal may have lost at 300 K. Another order, even of nearly the same energy, can halve or double a heavy mass.", "These masses can depend strongly on the U, and with the same U two codes differed by a quarter in one of our tests. Real carriers in such a crystal may hop as small polarons, which are left out.", "Coordinates of k are in the reciprocal axes of the conventional cell.", "The remaining notes are on the crystal's structure and ground state.", "In our tests on five chlorides and bromides, the gap in r²SCAN with a U was up to 1.5 eV too narrow. We have tested no fluoride, whose gap may be several eV too narrow.", "r²SCAN+U can choose the wrong magnetic order, or give one to a crystal that really has none."], "caution": "Some of these results are doubtful; see the notes after them.", "structure": {"cell": {"a": 4.902, "c": 9.137}, "sites": [["Fe", "2c", "1/3", "2/3", 0.25], ["Rh", "2b", 0, 0, 0], ["F", "12i", 0.0196, 0.3378, 0.1257]], "relaxed_in": "r²SCAN+U (U = 2.5 eV on Fe)", "starting_structure": "a calculated one from the Alexandria database"}, "values": {"electron_mass_mₑ": 5.5, "electron_masses_by_direction_mₑ": {"in the ab plane": 7.3, "along c": 3.6}, "electron_density_of_states_mass_mₑ": 8.8, "effective_density_of_conduction_states_at_300_K_per_cm3": 6.6e+20, "conduction_bottom_at": "near k = (0.22, −0.11, 0.11)", "distance_to_the_next_conduction_band_of_its_spin_eV": 0.0, "distance_to_the_conduction_bottom_of_the_other_spin_eV": 0.75, "hole_mass_mₑ": 7.8, "hole_masses_by_direction_mₑ": {"in the ab plane": 31, "along c": 3.1}, "hole_density_of_states_mass_mₑ": 11, "effective_density_of_valence_states_at_300_K_per_cm3": 8.8e+20, "valence_top_at": "M", "distance_to_the_next_valence_band_of_its_spin_eV": 0.0, "distance_to_the_valence_top_of_the_other_spin_eV": 0.08}, "ground_state": {"method": "r²SCAN+U", "program": "dft", "energy_above_hull_meV_per_atom": 27, "magnetic_order": "ferromagnetic"}, "notes_on_the_results": {"notes": ["The gap of these bands, 1.60 eV, is well under HSE06's, 3.18, but HSE06 can overstate the gaps of such compounds, so either may be the nearer.", "The remaining notes are on the crystal's structure and ground state.", "Another structure of this formula, one built by analogy with a form of NiRhF₆, in space group R-3, lies 5 meV per atom below the crystal."], "on_the_method": {"known_error": "We have no test on magnets or on bands as narrow as its electrons' and holes', whose masses depend strongly on the functional and the U, and whose real carriers often hop as small polarons."}}, "run_times": {"this_property": ["r²SCAN+U single point with band energies, 6 runs (16 atoms, 256 k-points, spin-polarised): from 9 s (bands at 1 k-point) to 41 s (bands at 320 k-points) on 16 vCPUs (AMD EPYC), summing to 2.5 min.", "BoltzTraP2, band interpolation and Boltzmann transport (16 atoms, 20 bands, 424 irreducible k-points): 12 s on 4 vCPUs (AMD EPYC).", "Together these used 40 vCPU-minutes."]}}